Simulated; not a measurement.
{"formula": "Mn2WGa", "space_group": "Fm-3m", "property": "magnetic moments under pressure", "method": {"name": "r²SCAN, from cells of slightly less and more volume with the shape and atoms relaxed, at 0 K", "program": "dft", "known_error": "In our tests of r²SCAN on three strongly magnetic metals, the net moment's fall with pressure was within 12% of the measured one in two of them, but three times too small in YFe₂, and in 29 crystals whose d ln m/d ln V was 1 or more, another meta-GGA found no magnetic order in half, and typically differed by a factor of two in the rest."}, "notes": ["r²SCAN can give V, Cr or Mn moments that are too large, or that the real metal lacks, and may then make it far too soft. In one test, on ten metals in which a third or more of the atoms were of those elements and had at least 1 μB, three bulk moduli were 24 to 43% below the measured ones, and the rest within 18%.", "The values leave out spin–orbit coupling.", "The remaining notes are on the crystal's structure and ground state.", "The magnetic orders were compared without spin–orbit coupling, which is strong on W, and can change which is lowest.", "r²SCAN can give a metal moments that are too large, or that the real one lacks, and can choose the wrong order.", "r²SCAN's large moments on Mn made several metals' volumes over 5% too large in our tests."], "structure": {"cell": {"a": 6.098}, "sites": [["Mn", "8c", 0.25, 0.25, 0.25], ["W", "4a", 0, 0, 0], ["Ga", "4b", 0.5, 0.5, 0.5]], "relaxed_in": "r²SCAN", "starting_structure": "a calculated one from the Open Quantum Materials Database"}, "values": {"log_moment_slope_with_log_volume": 1.14, "hydrostatic_bulk_modulus_GPa": 150}, "ground_state": {"method": "r²SCAN", "program": "dft", "energy_above_hull_meV_per_atom": 154, "magnetic_order": "ferrimagnetic"}, "notes_on_the_results": {"notes": ["With 2% less and more volume (steps of 0.02 in ln V), and the shape and atoms relaxed, in the same magnetic order, the pressure changes by +3.14 and −2.88 GPa, which is a bulk modulus of 150 GPa.", "The integral of the spin density's size, which is 2.03 μB per atom, changes by −2.30% when squeezed and by +2.26% when stretched, so d ln m/d ln V is 1.14. The net moment changes by −0.053 and +0.046 μB per formula unit."]}, "run_times": {"this_property": ["r²SCAN relaxation in a fixed cell, 3 runs (4 atoms, 16×16×16 k-mesh, spin-polarised, 1 step): 5 to 7 s each on 16 vCPUs (AMD EPYC), summing to 17 s."]}}